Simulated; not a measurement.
{"formula": "Nd2Hf2O5S2", "space_group": "I4/mmm", "property": "refractive index and optical absorption", "method": {"name": "r²SCAN by independent particles, moved to HSE06's gap, without excitons, local fields, phonons or spin–orbit coupling", "program": "our DFT code", "known_error": "We have no test with 4f electrons held in the core, and in our tests on 54 other crystals with direct gaps over 1.2 eV, it missed the refractive index measured below the gap by 3% on average."}, "notes": ["The 4f electrons of Nd are held in the core, so every transition from or to them is missing, and the real crystal can absorb light below these onsets.", "The onsets share the error of HSE06's gap. In our tests on six semiconductors with 4f electrons in the core, HSE06's gap was narrower than the measured one, mostly an edge of absorption, by 0.35 eV on average and by up to 0.6.", "Coordinates of k are in the reciprocal axes of the conventional cell.", "The remaining notes are on the crystal's structure and ground state.", "Nd is calculated as trivalent, with its 4f electrons held in the core, so their moment and levels are left out. Its PAW file is pslibrary's, regenerated with an added f projector that was set by agreement with VASP.", "The gap in r²SCAN is usually too narrow, but the 4f levels that are left out, above all Pr's and Tb's, can really lie inside a wide gap, and make the real one narrower still.", "The ground state's values with spin–orbit coupling are our DFT code's without it, plus the changes that VASP finds in r²SCAN, since our DFT code can't add it with our PAW files that hold 4f electrons in the core."], "caution": "Some of these results are doubtful; see the notes after them.", "values": {"refractive_index_at_long_wavelengths": 2.19, "electronic_permittivity": 4.79, "refractive_index_at_589_nm": 2.26, "refractive_index_at_589_nm_by_polarisation": {"across c": 2.26, "along c": 2.24}, "birefringence_at_long_wavelengths": 0.011, "birefringence_at_589_nm": 0.018, "abbe_number": 24, "onset_of_direct_absorption_at_1_per_μm_eV": 3.82, "onset_above_band_gap_eV": 0.47, "onset_of_direct_absorption_at_10_per_μm_eV": 5.08, "direct_absorption_at_589_nm_per_μm": 0, "efficiency_of_an_ideal_solar_cell_0.5_μm_thick_by_direct_absorption_percent": 0.2}, "structure": {"cell": {"a": 3.983, "c": 23.953}, "sites": [["Nd", "4e", 0, 0, 0.3293], ["Hf", "4e", 0, 0, 0.0809], ["O", "2a", 0, 0, 0], ["O", "8g", 0, 0.5, 0.1037], ["S", "4e", 0, 0, 0.2053]], "relaxed_in": "r²SCAN", "starting_structure": "a calculated one from the Alexandria database"}, "ground_state": {"method": "r²SCAN", "program": "our DFT code", "energy_above_hull_meV_per_atom": 0, "magnetic_order_without_4f_moments": "none"}, "notes_on_the_results": {"notes": ["Every transition is moved up by 0.54 eV, which makes the least direct gap 3.35 eV, as in HSE06. That is also its band gap.", "The transition across r²SCAN's least direct gap, at the zone-boundary point k = (0, 0, 1), is forbidden or nearly so: its Kane energy 2|p|²/m is under 0.01 eV. The first transition at that point whose mean Kane energy is 1 eV or more lies 0.51 eV higher.", "Direct absorption that is under 1 per μm, but can still matter in a thick piece, begins at the least direct gap of 3.35 eV.", "Some polarisation reaches 1 per μm at 3.81 eV, and at 4.75 eV all of them do, a spread of 0.95 eV. By axis, it is first reached at 3.81 eV across c and 4.75 eV along c.", "Up to 10 eV, the mean ε₂, smoothed by 0.1 eV, has a peak of 8.7 at 7.5 eV.", "Spin–orbit coupling, which is left out, narrows the least direct gap by an estimated 0.08 eV, and may move the onsets by as much."]}, "run_times": {"this_property": ["Our DFT code, HSE06 single point with band energies (11 atoms, 49 k-points, bands at 1 k-point): 70 s on 16 vCPUs (Intel Xeon).", "Our DFT code, r²SCAN single point with independent-particle optics (11 atoms, 100 k-points, 50-point k-mesh for the optics, 117 bands, k·p interpolation between the k-points): 72 s on 4 vCPUs (Intel Xeon).", "Our DFT code, r²SCAN single point with independent-particle optics (11 atoms, 100 k-points, 1 k-point for the optics, 40 empty bands): 21 s on 4 vCPUs (Intel Xeon).", "Together these used 25 vCPU-minutes."]}}